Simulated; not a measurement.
{"formula": "SrCu(OH)4·H2O", "space_group": "P2/c", "property": "surface energy and band edges", "of": {"face": "(1 0 -4)", "termination": "0.5 H (out of OH), with half a plane of H at 0.12 Å, half a plane of O at 0.68 Å, half a plane of H at 1.25 Å, OH0.5 (out of OH) at 1.39 Å and SrCu at 1.68 Å beneath it as cut"}, "method": {"name": "r²SCAN on a slab", "program": "dft"}, "notes": ["The cut isn't flat, but goes round some atoms.", "The cut breaks 11.0 Sr–O (2.55 to 2.87 Å) bonds per nm², besides 7.9 H···O (1.77 to 2.28 Å) hydrogen bonds, for the two new faces together.", "The slab is bare and stoichiometric. A learned potential (PET-OMat) chose its cut and starting positions, from which r²SCAN relaxed it, with its middle held.", "The remaining notes are on the crystal's structure and ground state.", "r²SCAN can choose the wrong magnetic order, or give one to a crystal that really has none."], "caution": "Some of these results are doubtful; see the notes after them.", "values": {"surface_energy_J_per_m2": null, "ionisation_energy_eV": null, "electron_affinity_eV": null}, "structure": {"cell": {"a": 5.37, "b": 6.215, "c": 7.922, "beta": 107.97}, "sites": [["Sr", "2e", 0, 0.4514, 0.25], ["Cu", "2a", 0, 0, 0], ["O", "2f", 0.5, 0.6148, 0.25], ["O", "4g", 0.154, 0.2791, 0.0031], ["O", "4g", 0.2818, 0.1539, 0.4445], ["H", "4g", 0.3418, 0.2678, 0.0313], ["H", "4g", 0.3703, 0.0477, 0.3952], ["H", "4g", 0.4329, 0.2905, 0.646]], "relaxed_in": "r²SCAN", "starting_structure": "a calculated one from the Materials Project", "slab": {"atoms": 156, "thickness_A": 11.9, "surface_cell": {"a": 6.21, "b": 20.47, "gamma": 90.0}}}, "ground_state": {"method": "r²SCAN", "program": "dft", "energy_above_hull_meV_per_atom": 8, "magnetic_order": "antiferromagnetic"}, "notes_on_the_results": {"notes": ["More than 3.5 Å below the face, neighbouring atoms move 0.6 Å against each other as the slab relaxes, so it may no longer be a piece of this crystal. So its figures are unreliable, and none is given as a value.", "The remaining notes are on the crystal's structure and ground state.", "Without a U, the gap in r²SCAN of a compound with moments on an open d shell can be several times too narrow."], "on_the_method": {"known_error": "None applies, since it gives no value."}}, "run_times": {"this_property": ["The learned potential PET-OMat, first guess at the structure, which DFT may not use (52 atoms): 11 s on 4 vCPUs (AMD EPYC).", "The learned potential PET-OMat, screening and relaxations of candidate slabs, 8 runs: from 10 s (at most 96 atoms) to 22 min (at most 200 atoms, 9 faces) on 16 vCPUs, summing to 56 min.", "r²SCAN single point, 22 runs (spin-polarised): from 13 s (52 atoms, 28 k-points) to 10 min (208 atoms, 10 k-points, cell with vacuum) on 16 vCPUs (Intel Xeon), summing to 72 min.", "r²SCAN single point (260 atoms, 30 k-points, spin-polarised, cell with vacuum): 23 min on 32 vCPUs (Intel Xeon).", "r²SCAN relaxation in a fixed cell, 9 runs (spin-polarised, cell with vacuum): from 49 s (52 atoms, 9 k-points, 6 steps) to 15 min (208 atoms, 8 k-points, 6 steps) on 16 vCPUs, summing to 48 min.", "r²SCAN single point with band energies, 5 runs (spin-polarised): from 17 s (52 atoms, 18 k-points, bands at 1 k-point) to 20 min (208 atoms, 10 k-points, bands at 17 k-points, cell with vacuum) on 16 vCPUs (Intel Xeon), summing to 48 min.", "HSE06 single point with band energies (52 atoms, 18 k-points, bands at 2 k-points, spin-polarised): 92 s on 16 vCPUs (Intel Xeon).", "HSE06 single point, 4 runs (spin-polarised, cell with vacuum): from 60 s (52 atoms, 4 k-points) to 12 min (156 atoms, 3 k-points) on 16 vCPUs (Intel Xeon), summing to 25 min.", "Together these used 79 vCPU-hours.", "These runs were for 6 cuts of its faces together."]}}